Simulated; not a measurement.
{"formula": "SrCa3S4", "space_group": "Cmmm", "property": "Seebeck coefficient against doping and temperature", "of": {"carriers": "electrons"}, "method": {"name": "Boltzmann equation at a constant relaxation time, on HSE06's bands with spin–orbit coupling, as our own script fitted them to its levels and r²SCAN's", "program": "The DFT code and BoltzTraP2 26.3.1", "known_error": "In our only tests with gaps over 1 eV in r²SCAN, on three oxides and TiCoSb, whose gaps reach 2.2 eV, it fell short of all 14 measured coefficients, typically by a third."}, "notes": ["BoltzTraP2 interpolated the bands from 233 k-points that symmetry leaves distinct, and misses further points near the edges by about 1 meV.", "Each mass is that of one parabolic band with as many electrons and the same conductivity or Seebeck coefficient.", "The values without an axis are for grains of all orientations side by side.", "While one sign of carrier conducts, the coefficient depends on how the relaxation time changes with energy, and not on its length. The second set of values has scattering in proportion to the density of states, which in doped crystals missed measurements by more, nearly always falling short, and sometimes had the wrong sign.", "The highest power factor is sought among the dopings of 10¹⁷ to 10²¹ per cm³ that give the coefficient the carriers' own sign, and leave the Fermi level within 0.5 eV of the gap.", "Doping only moves the Fermi level in the static crystal's bands, which is crude at 10²¹ per cm³. Phonon drag and polarons are left out, and whether the crystal can be so doped or so heated isn't calculated.", "The remaining notes are on the crystal's structure and ground state.", "The gap in r²SCAN is typically 20 to 30% too narrow, by our tests."], "structure": {"cell": {"a": 8.187, "b": 11.575, "c": 4.09}, "sites": [["Sr", "2a", 0, 0, 0], ["Ca", "2b", 0.5, 0, 0], ["Ca", "4f", 0.25, 0.25, 0.5], ["S", "4h", 0.259, 0, 0.5], ["S", "4i", 0, 0.2545, 0]], "relaxed_in": "r²SCAN", "starting_structure": "a calculated one from the Alexandria database"}, "values": {"net_doping_per_cm3": [1e+18, 1e+19, 1e+20, 1e+21], "seebeck_coefficient_microvolt_per_K": {"300 K": [-495, -300, -126, -31], "600 K": [-587, -389, -200, -62], "900 K": [-640, -442, -249, -91]}, "seebeck_coefficient_with_scattering_by_density_of_states_microvolt_per_K": {"300 K": [-433, -244, -91, -17], "600 K": [-535, -338, -157, -38], "900 K": [-590, -392, -203, -60]}, "seebeck_coefficient_by_axis_microvolt_per_K": {"a": {"300 K": [-497, -302, -126, -32], "600 K": [-588, -390, -200, -63], "900 K": [-641, -443, -249, -92]}, "b": {"300 K": [-491, -296, -124, -31], "600 K": [-585, -387, -199, -62], "900 K": [-639, -441, -248, -91]}, "c": {"300 K": [-498, -302, -126, -31], "600 K": [-588, -390, -201, -61], "900 K": [-640, -443, -249, -90]}}, "conductivity_over_relaxation_time_1e18_per_ohm_m_s": {"300 K": [0.065, 0.65, 6.6, 62], "600 K": [0.065, 0.65, 6.5, 61], "900 K": [0.064, 0.64, 6.4, 61]}, "conductivity_over_relaxation_time_by_axis_1e18_per_ohm_m_s": {"a": {"300 K": [0.064, 0.64, 6.5, 61], "600 K": [0.064, 0.64, 6.4, 61], "900 K": [0.064, 0.64, 6.3, 61]}, "b": {"300 K": [0.069, 0.69, 6.7, 62], "600 K": [0.067, 0.67, 6.6, 62], "900 K": [0.066, 0.66, 6.5, 62]}, "c": {"300 K": [0.063, 0.64, 6.5, 62], "600 K": [0.064, 0.64, 6.4, 61], "900 K": [0.064, 0.64, 6.4, 61]}}, "fermi_level_above_the_conduction_band_bottom_eV": {"300 K": [-0.08, -0.01, 0.08, 0.35], "600 K": [-0.21, -0.09, 0.05, 0.34], "900 K": [-0.37, -0.19, 0.0, 0.33]}, "conductivity_mass_in_electron_masses": {"300 K": [0.43, 0.43, 0.43, 0.46], "600 K": [0.43, 0.43, 0.43, 0.46], "900 K": [0.44, 0.44, 0.44, 0.46]}, "seebeck_mass_in_electron_masses": {"300 K": [1.0, 1.0, 1.0, 1.0], "600 K": [1.0, 1.0, 1.0, 1.1], "900 K": [1.0, 1.0, 1.0, 1.1]}, "highest_power_factor_over_relaxation_time_1e10_W_per_m_K2_s": {"300 K": 10, "600 K": 29, "900 K": 53}, "doping_at_that_power_factor_per_cm3": {"300 K": 1e+20, "600 K": 3e+20, "900 K": 5e+20}, "seebeck_coefficient_at_that_power_factor_microvolt_per_K": {"300 K": -128, "600 K": -131, "900 K": -132}, "gap_of_these_bands_eV": 3.37}, "ground_state": {"method": "r²SCAN", "program": "dft", "energy_above_hull_meV_per_atom": 15, "magnetic_order": "none"}, "notes_on_the_results": {"notes": ["The bands are r²SCAN's, corrected by a fit to HSE06's own levels at 44 k-points. Near the edges the fit misses a point that is left out of it by about 1 meV, on average.", "The bands have a gap of 3.37 eV, against a gap of 2.78 eV in r²SCAN with spin–orbit coupling.", "Within 0.3 eV of their bottom, the conduction bands have minima at the zone-boundary point k = (0, 1, 0.5) (one valley), at Γ (one valley, 0.01 eV higher) and at the zone-boundary point k = (0, 1, 0.5) (one valley, 0.02 eV higher). Here k is in the reciprocal axes of the conventional cell. Valleys with a barrier of under 15 meV between them count as one."]}, "run_times": {"this_property": ["r²SCAN+SOC single point with band energies, 4 runs (8 atoms, 54 k-points): from 10 s (bands at 12 k-points) to 36 s (bands at 108 k-points) on 16 vCPUs (Intel Xeon), summing to 89 s.", "Gaussian-process model of a hybrid's correction to the bands, 3 runs: 1 to 2 s each on 4 vCPUs (Intel Xeon), summing to 4 s.", "HSE06+SOC single point with band energies, 2 runs (8 atoms, 45 k-points, light settings): 74 s (bands at 18 k-points) and 86 s (bands at 14 k-points) on 16 vCPUs (Intel Xeon).", "BoltzTraP2, band interpolation and Boltzmann transport (8 atoms, 10 bands, 233 irreducible k-points): 5 s on 4 vCPUs (Intel Xeon).", "BoltzTraP2, band interpolation and search for valleys (8 atoms, 10 bands, 233 irreducible k-points): 3 s on 4 vCPUs (Intel Xeon).", "Together these used 67 vCPU-minutes."]}}